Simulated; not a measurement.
{"formula": "ThGe", "space_group": "Fm-3m", "property": "optical response and colour of a metal", "method": {"name": "r²SCAN", "program": "dft", "known_error": "In our tests on 21 metals, its reflectance near 633 nm missed the measured one by 4 percentage points in the median, but by 19 to 28 in copper, TiN and AuAl₂, and in an earlier test by 38 in VN."}, "notes": ["The spectrum is that of independent particles, without local fields or spin–orbit coupling. The free electrons' damping isn't calculated, but taken as 0.1 eV. The transitions between bands are smeared by 0.1 eV, and their lifetimes, which would smooth peaks and dips, are left out.", "A reflectance is a flat surface's at normal incidence, and the colour is that of its mirror reflection in daylight. They and ε are means over polarisations. The film is free-standing and has that mean ε, and the sunlight is AM1.5G. The sphere is far smaller than the wavelength, and a value for a range is a mean over photon energy. The dip is the lowest clear local minimum from 390 to 750 nm, and its place is only rough.", "The lowest plasmon is taken as the first energy at which ε₁ rises through zero with an ε₂ under 2, or under 5 if that zero is sharp. The strongest peak of energy loss can lie far higher. Over 8 eV ε₁ often grazes zero, so the plasmon can be many eV wide, and another zero could have counted. Its energy hasn't been tested against measurement."], "values": {"unscreened_plasma_energy_of_free_electrons_eV": 1.7, "lowest_plasmon_eV": 11.4, "interband_onset_eV": null, "reflectance_percent": {"450 nm": 44, "550 nm": 41, "633 nm": 42, "650 nm": 43}, "permittivity_at_633_nm": {"ε1": 4.6, "ε2": 13}, "dip_in_reflectance": {"wavelength_nm": 570, "reflectance_percent": 40}, "interband_ε2": {"0.5 eV": 39, "0.75 eV": 30, "1 eV": 28, "1.25 eV": 22, "1.5 eV": 18, "2 eV": 13, "3 eV": 13, "5 eV": 7.8}, "colour_CIELAB": {"L*": 70, "a*": 1, "b*": -3, "C*": 4}, "sunlight_absorbed_by_an_opaque_piece_percent": 52, "daylight_through_a_10_nm_film_percent": 33, "absorption_of_a_small_sphere_in_water_um2_per_um3": {"400 to 700 nm": 14, "700 to 1350 nm": 6.3}, "mean_interband_ε2_from_800_to_2500_nm": 27}, "structure": {"cell": {"a": 6.093}, "sites": [["Th", "4a", 0, 0, 0], ["Ge", "4b", 0.5, 0.5, 0.5]], "relaxed_in": "r²SCAN", "starting_structure": "a measured one from the Crystallography Open Database"}, "ground_state": {"method": "r²SCAN", "program": "dft", "energy_above_hull_meV_per_atom": 0, "magnetic_order": "none"}, "notes_on_the_results": {"notes": ["The mean ε₁ first rises through zero at 0.21 eV, but with an ε₂ of 89 that is too damped to count as a plasmon. The lowest zero that is sharp, or has little loss, is the plasmon at 11.40 eV.", "Up to 8 eV, the mean ε₂ of the transitions between bands has a local peak of 23 at 6.2 eV. It is already over 1 at 0.3 eV, the lowest energy that is looked at, so no onset is given. A clear window, in which it stays under 1 just above the plasmon, is looked for only where the plasmon lies under 5 eV.", "Between 0.5 and 5 eV, a small sphere of it in water absorbs with its most prominent peak at 4.00 eV, where its cross-section for each volume is 65 μm² per μm³ and ε is −2.0 + 6.2i. The sphere's plasmon needs ε₁ near −3.5 and a small ε₂.", "The remaining notes are on the crystal's structure and ground state.", "Spin–orbit coupling takes the ground state's density of states at the Fermi level from 0.24 to 0.18 per eV per atom."]}, "run_times": {"this_property": ["r²SCAN single point with independent-particle optics (2 atoms, 1,024 k-points, 29 empty bands): 17 s on 4 vCPUs (AMD EPYC)."]}}